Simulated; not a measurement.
{"formula": "Pd2Pt5Cu2", "space_group": "C2/m", "property": "Bader charges", "method": {"name": "r²SCAN, with Bader's analysis of the density", "program": "our DFT code", "known_error": "In our tests on over 100 crystals, our DFT code's and VASP's mean charges of an element differed by 0.01 e in the median, and by about 0.3 e at most, in perchlorates, where our DFT code's match a calculation with all the electrons."}, "notes": ["A Bader charge is not an oxidation state: in a salt it's usually smaller, and in an alloy it also counts how the atoms share the space.", "Our own script averages the atoms' charges, and gives any maximum of the density on a bond between two like atoms of a non-metal or metalloid to those atoms.", "Electrons between the atoms, as in an electride, count as an atom's unless the density has a maximum there.", "The values leave out spin–orbit coupling."], "values": {"mean_charges_e": {"Pd": 0.04, "Pt": -0.18, "Cu": 0.4}, "mean_basin_volumes_Å3": {"Pd": 14.2, "Pt": 16.1, "Cu": 10.4}}, "structure": {"cell": {"a": 11.543, "b": 3.889, "c": 6.1, "beta": 108.45}, "sites": [["Pd", "4i", 0.3324, 0, 0.0012], ["Pt", "2a", 0, 0, 0], ["Pt", "4i", 0.1156, 0, 0.6607], ["Pt", "4i", 0.439, 0, 0.6623], ["Cu", "4i", 0.2223, 0, 0.3353]], "relaxed_in": "r²SCAN", "starting_structure": "a calculated one from the Alexandria database"}, "ground_state": {"method": "r²SCAN", "program": "our DFT code", "energy_above_hull_meV_per_atom": 38, "magnetic_order": "none"}, "run_times": {"this_property": ["Our DFT code, r²SCAN single point with Bader charges (9 atoms, 784 k-points): 27 s on 16 vCPUs (AMD EPYC)."]}}